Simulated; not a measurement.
{"series": "on several surfaces: Cu(hfac)(vtms) binds at X–H and loses hfac as Hhfac", "what_changes": "the surface", "about": "These values are gathered from the members' own records, and the series may have further members that aren't given here. A pair of members is compared in the methods that have both. The methods disagree on it if two put it in opposite orders, each by more than any stated margin, and it's otherwise too close to tell if one is within that margin. Signs are counted likewise. A percentage is null where the mean size is within the margin. Agreement between methods doesn't show that they're right.", "quantities": [{"quantity": "the barrier from the lowest earlier minimum on the surface to the saddle, in eV", "methods_and_checks": [{"for": ["Si(100)-(2×1), with one H on each dimer atom"], "about": "Plane-wave PAW DFT on slabs in VASP 6.6.1, with no zero-point terms. A learned potential proposed the structures, r²SCAN+rVV10 converged them, and any other method is a single point on those. This sort of step hasn't been checked against measurements. Where 17 of our saddles' energies from the gas were set against experiments, mostly for small molecules on silicon and metals, r²SCAN+rVV10 was off by 0.38 eV on average (70% of their mean size), and too low in 16. On the same structures the error was 0.30 eV (55%) in rev-vdW-DF2, 0.28 eV (51%) in RPBE. These checks, and any counts of repeated searches, are from calculations in our DFT code, another code. On our DFT code's structures for 81 cases, VASP's barriers and energies differed from that code's by a mean 0.016 eV in r²SCAN+rVV10 (1.4% of their mean size), by 0.009 eV or less in HSE06-D3(BJ) and RPBE (under 1%), and by 0.031 eV in rev-vdW-DF2 (3%). In the 38 quickest of 64 cases that were repeated whole, r²SCAN+rVV10's values differed by a median 0.013 eV (1%). But three of those searches ended with another path or site, and had values up to fourfold, or 1.5 eV, apart. RPBE has no dispersion term, so can put a state that dispersion binds, as it does a large adsorbed molecule, far too high. The methods' agreement is therefore also counted without it. A value “on a cluster” is a hybrid's on the slab, corrected to the named method on a cluster that is cut from it, and so isn't independent of that hybrid's."}, {"for": ["hydroxylated α-Al₂O₃(0001), with 15.3 bridging OH per nm²", "β-Si₃N₄(0001) with 6.0 NH₂ and 6.0 NH per nm²"], "about": "Plane-wave PAW DFT on slabs in VASP 6.6.1, with no zero-point terms. A learned potential proposed the structures, r²SCAN+rVV10 converged them, and any other method is a single point on those. This sort of step missed our check against measurements. Against 4 measured apparent activation energies, of silanes with silica's OH and of water with Al–CH₃, with zero-point terms added, r²SCAN+rVV10 was off by 0.27 eV on average (31% of their mean size), and too low in 2. On the same structures the error was 0.26 eV (30%) in HSE06-D3(BJ), 0.28 eV (33%) in rev-vdW-DF2, 0.48 eV (56%) in RPBE. Of 5 differences over 0.3 eV between those cases, r²SCAN+rVV10 had the right sign in 3, and was off by 0.45 eV (55%) on average. One reference was measured in supercritical CO₂, and one is our slope through two measured rates. No barrier of a metal precursor, or on a nitride, was checked. As a rough test of energies, one molecule's ligand exchanges in r²SCAN+rVV10 released this share of a whole cycle's measured heat, which includes the film's condensation: 72% for Al₂O₃. These checks, and any counts of repeated searches, are from calculations in our DFT code, another code. On our DFT code's structures for 81 cases, VASP's barriers and energies differed from that code's by a mean 0.016 eV in r²SCAN+rVV10 (1.4% of their mean size), by 0.009 eV or less in HSE06-D3(BJ) and RPBE (under 1%), and by 0.031 eV in rev-vdW-DF2 (3%). In the 38 quickest of 64 cases that were repeated whole, r²SCAN+rVV10's values differed by a median 0.013 eV (1%). But three of those searches ended with another path or site, and had values up to fourfold, or 1.5 eV, apart. RPBE has no dispersion term, so can put a state that dispersion binds, as it does a large adsorbed molecule, far too high. The methods' agreement is therefore also counted without it."}], "members": [{"member": "Si(100)-(2×1), with one H on each dimer atom", "note": "Its own record lists a doubt.", "r²SCAN+rVV10": 0.99, "HSE06-D3(BJ)": 0.98, "rev-vdW-DF2": 0.92, "RPBE": 1.43, "ωB97M-V on a cluster": 1.19}, {"member": "hydroxylated α-Al₂O₃(0001), with 15.3 bridging OH per nm²", "note": "The path rises with no saddle."}, {"member": "β-Si₃N₄(0001) with 6.0 NH₂ and 6.0 NH per nm²", "note": "Its own record lists a doubt. Its saddle is very loose, or another motion's.", "r²SCAN+rVV10": 2.04, "HSE06-D3(BJ)": 2.02, "rev-vdW-DF2": 1.9, "RPBE": 1.78}], "agreement": {"margin": 0.03, "all methods but RPBE and ωB97M-V on a cluster": {"on_each_member's_sign": {"agree": 2, "disagree": 0}, "on_each_pair's_order": {"agree": 1, "disagree": 0}}, "all methods": {"on_each_member's_sign": {"agree": 2, "disagree": 0}, "on_each_pair's_order": {"agree": 1, "disagree": 0}}, "HSE06-D3(BJ) against r²SCAN+rVV10": {"on_each_member's_sign": {"agree": 2, "disagree": 0}, "on_each_pair's_order": {"agree": 1, "disagree": 0}, "mean_difference": -0.015, "mean_absolute_difference_as_percent_of_the_mean_size": 1.0, "mean_absolute_difference_in_changes_between_members_as_percent_of_their_mean_size": 1.0}, "rev-vdW-DF2 against r²SCAN+rVV10": {"on_each_member's_sign": {"agree": 2, "disagree": 0}, "on_each_pair's_order": {"agree": 1, "disagree": 0}, "mean_difference": -0.105, "mean_absolute_difference_as_percent_of_the_mean_size": 6.9, "mean_absolute_difference_in_changes_between_members_as_percent_of_their_mean_size": 6.7}, "RPBE against r²SCAN+rVV10": {"on_each_member's_sign": {"agree": 2, "disagree": 0}, "on_each_pair's_order": {"agree": 1, "disagree": 0}, "mean_difference": 0.09, "mean_absolute_difference_as_percent_of_the_mean_size": 23.1, "mean_absolute_difference_in_changes_between_members_as_percent_of_their_mean_size": 66.7}}}, {"quantity": "the largest rise on the whole way from the reactants to the products, any desorption included, in eV", "methods_and_checks": [{"for": ["Si(100)-(2×1), with one H on each dimer atom"], "about": "Plane-wave PAW DFT on slabs in VASP 6.6.1, with no zero-point terms. A learned potential proposed the structures, r²SCAN+rVV10 converged them, and any other method is a single point on those. This sort of step hasn't been checked against measurements. Where 17 of our saddles' energies from the gas were set against experiments, mostly for small molecules on silicon and metals, r²SCAN+rVV10 was off by 0.38 eV on average (70% of their mean size), and too low in 16. On the same structures the error was 0.30 eV (55%) in rev-vdW-DF2, 0.28 eV (51%) in RPBE. These checks, and any counts of repeated searches, are from calculations in our DFT code, another code. On our DFT code's structures for 81 cases, VASP's barriers and energies differed from that code's by a mean 0.016 eV in r²SCAN+rVV10 (1.4% of their mean size), by 0.009 eV or less in HSE06-D3(BJ) and RPBE (under 1%), and by 0.031 eV in rev-vdW-DF2 (3%). In the 38 quickest of 64 cases that were repeated whole, r²SCAN+rVV10's values differed by a median 0.013 eV (1%). But three of those searches ended with another path or site, and had values up to fourfold, or 1.5 eV, apart. RPBE has no dispersion term, so can put a state that dispersion binds, as it does a large adsorbed molecule, far too high. The methods' agreement is therefore also counted without it. A value “on a cluster” is a hybrid's on the slab, corrected to the named method on a cluster that is cut from it, and so isn't independent of that hybrid's."}, {"for": ["hydroxylated α-Al₂O₃(0001), with 15.3 bridging OH per nm²", "β-Si₃N₄(0001) with 6.0 NH₂ and 6.0 NH per nm²"], "about": "Plane-wave PAW DFT on slabs in VASP 6.6.1, with no zero-point terms. A learned potential proposed the structures, r²SCAN+rVV10 converged them, and any other method is a single point on those. This sort of step missed our check against measurements. Against 4 measured apparent activation energies, of silanes with silica's OH and of water with Al–CH₃, with zero-point terms added, r²SCAN+rVV10 was off by 0.27 eV on average (31% of their mean size), and too low in 2. On the same structures the error was 0.26 eV (30%) in HSE06-D3(BJ), 0.28 eV (33%) in rev-vdW-DF2, 0.48 eV (56%) in RPBE. Of 5 differences over 0.3 eV between those cases, r²SCAN+rVV10 had the right sign in 3, and was off by 0.45 eV (55%) on average. One reference was measured in supercritical CO₂, and one is our slope through two measured rates. No barrier of a metal precursor, or on a nitride, was checked. As a rough test of energies, one molecule's ligand exchanges in r²SCAN+rVV10 released this share of a whole cycle's measured heat, which includes the film's condensation: 72% for Al₂O₃. These checks, and any counts of repeated searches, are from calculations in our DFT code, another code. On our DFT code's structures for 81 cases, VASP's barriers and energies differed from that code's by a mean 0.016 eV in r²SCAN+rVV10 (1.4% of their mean size), by 0.009 eV or less in HSE06-D3(BJ) and RPBE (under 1%), and by 0.031 eV in rev-vdW-DF2 (3%). In the 38 quickest of 64 cases that were repeated whole, r²SCAN+rVV10's values differed by a median 0.013 eV (1%). But three of those searches ended with another path or site, and had values up to fourfold, or 1.5 eV, apart. RPBE has no dispersion term, so can put a state that dispersion binds, as it does a large adsorbed molecule, far too high. The methods' agreement is therefore also counted without it."}], "members": [{"member": "Si(100)-(2×1), with one H on each dimer atom", "note": "Its own record lists a doubt.", "r²SCAN+rVV10": 1.61, "HSE06-D3(BJ)": 1.31, "rev-vdW-DF2": 1.39, "RPBE": 1.92, "ωB97M-V on a cluster": 1.39}, {"member": "hydroxylated α-Al₂O₃(0001), with 15.3 bridging OH per nm²", "note": "No saddle was found. Its own record lists a doubt. Its path starts with one bond already parted, for which no saddle was located.", "r²SCAN+rVV10": 2.25, "HSE06-D3(BJ)": 2.14, "rev-vdW-DF2": 2.0, "RPBE": 1.95}, {"member": "β-Si₃N₄(0001) with 6.0 NH₂ and 6.0 NH per nm²", "note": "Its own record lists a doubt.", "r²SCAN+rVV10": 2.67, "HSE06-D3(BJ)": 2.49, "rev-vdW-DF2": 2.33, "RPBE": 2.34}], "agreement": {"margin": 0.03, "all methods but RPBE and ωB97M-V on a cluster": {"on_each_member's_sign": {"agree": 3, "disagree": 0}, "on_each_pair's_order": {"agree": 3, "disagree": 0}}, "all methods": {"on_each_member's_sign": {"agree": 3, "disagree": 0}, "on_each_pair's_order": {"agree": 2, "disagree": 0, "too_close_to_tell": 1}}, "HSE06-D3(BJ) against r²SCAN+rVV10": {"on_each_member's_sign": {"agree": 3, "disagree": 0}, "on_each_pair's_order": {"agree": 3, "disagree": 0}, "mean_difference": -0.197, "mean_absolute_difference_as_percent_of_the_mean_size": 9.0, "mean_absolute_difference_in_changes_between_members_as_percent_of_their_mean_size": 17.9}, "rev-vdW-DF2 against r²SCAN+rVV10": {"on_each_member's_sign": {"agree": 3, "disagree": 0}, "on_each_pair's_order": {"agree": 3, "disagree": 0}, "mean_difference": -0.27, "mean_absolute_difference_as_percent_of_the_mean_size": 12.4, "mean_absolute_difference_in_changes_between_members_as_percent_of_their_mean_size": 11.3}, "RPBE against r²SCAN+rVV10": {"on_each_member's_sign": {"agree": 3, "disagree": 0}, "on_each_pair's_order": {"agree": 2, "disagree": 0, "too_close_to_tell": 1}, "mean_difference": -0.107, "mean_absolute_difference_as_percent_of_the_mean_size": 14.4, "mean_absolute_difference_in_changes_between_members_as_percent_of_their_mean_size": 60.4}}}, {"quantity": "the saddle's energy from the gas, in eV", "methods_and_checks": [{"for": ["Si(100)-(2×1), with one H on each dimer atom"], "about": "Plane-wave PAW DFT on slabs in VASP 6.6.1, with no zero-point terms. A learned potential proposed the structures, r²SCAN+rVV10 converged them, and any other method is a single point on those. This sort of step hasn't been checked against measurements. Where 17 of our saddles' energies from the gas were set against experiments, mostly for small molecules on silicon and metals, r²SCAN+rVV10 was off by 0.38 eV on average (70% of their mean size), and too low in 16. On the same structures the error was 0.30 eV (55%) in rev-vdW-DF2, 0.28 eV (51%) in RPBE. These checks, and any counts of repeated searches, are from calculations in our DFT code, another code. On our DFT code's structures for 81 cases, VASP's barriers and energies differed from that code's by a mean 0.016 eV in r²SCAN+rVV10 (1.4% of their mean size), by 0.009 eV or less in HSE06-D3(BJ) and RPBE (under 1%), and by 0.031 eV in rev-vdW-DF2 (3%). In the 38 quickest of 64 cases that were repeated whole, r²SCAN+rVV10's values differed by a median 0.013 eV (1%). But three of those searches ended with another path or site, and had values up to fourfold, or 1.5 eV, apart. RPBE has no dispersion term, so can put a state that dispersion binds, as it does a large adsorbed molecule, far too high. The methods' agreement is therefore also counted without it. A value “on a cluster” is a hybrid's on the slab, corrected to the named method on a cluster that is cut from it, and so isn't independent of that hybrid's."}, {"for": ["hydroxylated α-Al₂O₃(0001), with 15.3 bridging OH per nm²", "β-Si₃N₄(0001) with 6.0 NH₂ and 6.0 NH per nm²"], "about": "Plane-wave PAW DFT on slabs in VASP 6.6.1, with no zero-point terms. A learned potential proposed the structures, r²SCAN+rVV10 converged them, and any other method is a single point on those. This sort of step missed our check against measurements. Against 4 measured apparent activation energies, of silanes with silica's OH and of water with Al–CH₃, with zero-point terms added, r²SCAN+rVV10 was off by 0.27 eV on average (31% of their mean size), and too low in 2. On the same structures the error was 0.26 eV (30%) in HSE06-D3(BJ), 0.28 eV (33%) in rev-vdW-DF2, 0.48 eV (56%) in RPBE. Of 5 differences over 0.3 eV between those cases, r²SCAN+rVV10 had the right sign in 3, and was off by 0.45 eV (55%) on average. One reference was measured in supercritical CO₂, and one is our slope through two measured rates. No barrier of a metal precursor, or on a nitride, was checked. As a rough test of energies, one molecule's ligand exchanges in r²SCAN+rVV10 released this share of a whole cycle's measured heat, which includes the film's condensation: 72% for Al₂O₃. These checks, and any counts of repeated searches, are from calculations in our DFT code, another code. On our DFT code's structures for 81 cases, VASP's barriers and energies differed from that code's by a mean 0.016 eV in r²SCAN+rVV10 (1.4% of their mean size), by 0.009 eV or less in HSE06-D3(BJ) and RPBE (under 1%), and by 0.031 eV in rev-vdW-DF2 (3%). In the 38 quickest of 64 cases that were repeated whole, r²SCAN+rVV10's values differed by a median 0.013 eV (1%). But three of those searches ended with another path or site, and had values up to fourfold, or 1.5 eV, apart. RPBE has no dispersion term, so can put a state that dispersion binds, as it does a large adsorbed molecule, far too high. The methods' agreement is therefore also counted without it."}], "members": [{"member": "Si(100)-(2×1), with one H on each dimer atom", "note": "Its own record lists a doubt.", "r²SCAN+rVV10": 0.19, "HSE06-D3(BJ)": 0.1, "rev-vdW-DF2": 0.16, "RPBE": 1.92, "ωB97M-V on a cluster": 0.37}, {"member": "hydroxylated α-Al₂O₃(0001), with 15.3 bridging OH per nm²", "note": "The path rises with no saddle."}, {"member": "β-Si₃N₄(0001) with 6.0 NH₂ and 6.0 NH per nm²", "note": "Its own record lists a doubt. Its saddle is very loose, or another motion's.", "r²SCAN+rVV10": 0.68, "HSE06-D3(BJ)": 0.64, "rev-vdW-DF2": 0.8, "RPBE": 2.34}], "agreement": {"margin": 0.03, "all methods but RPBE and ωB97M-V on a cluster": {"on_each_member's_sign": {"agree": 2, "disagree": 0}, "on_each_pair's_order": {"agree": 1, "disagree": 0}}, "all methods": {"on_each_member's_sign": {"agree": 2, "disagree": 0}, "on_each_pair's_order": {"agree": 1, "disagree": 0}}, "HSE06-D3(BJ) against r²SCAN+rVV10": {"on_each_member's_sign": {"agree": 2, "disagree": 0}, "on_each_pair's_order": {"agree": 1, "disagree": 0}, "mean_difference": -0.065, "mean_absolute_difference_as_percent_of_the_mean_size": 14.9, "mean_absolute_difference_in_changes_between_members_as_percent_of_their_mean_size": 10.2}, "rev-vdW-DF2 against r²SCAN+rVV10": {"on_each_member's_sign": {"agree": 2, "disagree": 0}, "on_each_pair's_order": {"agree": 1, "disagree": 0}, "mean_difference": 0.045, "mean_absolute_difference_as_percent_of_the_mean_size": 17.2, "mean_absolute_difference_in_changes_between_members_as_percent_of_their_mean_size": 30.6}, "RPBE against r²SCAN+rVV10": {"on_each_member's_sign": {"agree": 2, "disagree": 0}, "on_each_pair's_order": {"agree": 1, "disagree": 0}, "mean_difference": 1.69, "mean_absolute_difference_as_percent_of_the_mean_size": 389.7, "mean_absolute_difference_in_changes_between_members_as_percent_of_their_mean_size": 14.3}}}, {"quantity": "the adsorption energy, in eV", "methods_and_checks": [{"for": ["Si(100)-(2×1), with one H on each dimer atom"], "about": "Plane-wave PAW DFT on slabs in VASP 6.6.1, with no zero-point terms. A learned potential proposed the structures, r²SCAN+rVV10 converged them, and any other method is a single point on those. This sort of step hasn't been checked against measurements. Where 17 of our saddles' energies from the gas were set against experiments, mostly for small molecules on silicon and metals, r²SCAN+rVV10 was off by 0.38 eV on average (70% of their mean size), and too low in 16. On the same structures the error was 0.30 eV (55%) in rev-vdW-DF2, 0.28 eV (51%) in RPBE. These checks, and any counts of repeated searches, are from calculations in our DFT code, another code. On our DFT code's structures for 81 cases, VASP's barriers and energies differed from that code's by a mean 0.016 eV in r²SCAN+rVV10 (1.4% of their mean size), by 0.009 eV or less in HSE06-D3(BJ) and RPBE (under 1%), and by 0.031 eV in rev-vdW-DF2 (3%). In the 38 quickest of 64 cases that were repeated whole, r²SCAN+rVV10's values differed by a median 0.013 eV (1%). But three of those searches ended with another path or site, and had values up to fourfold, or 1.5 eV, apart. RPBE has no dispersion term, so can put a state that dispersion binds, as it does a large adsorbed molecule, far too high. The methods' agreement is therefore also counted without it. A value “on a cluster” is a hybrid's on the slab, corrected to the named method on a cluster that is cut from it, and so isn't independent of that hybrid's."}, {"for": ["hydroxylated α-Al₂O₃(0001), with 15.3 bridging OH per nm²", "β-Si₃N₄(0001) with 6.0 NH₂ and 6.0 NH per nm²"], "about": "Plane-wave PAW DFT on slabs in VASP 6.6.1, with no zero-point terms. A learned potential proposed the structures, r²SCAN+rVV10 converged them, and any other method is a single point on those. This sort of step missed our check against measurements. Against 4 measured apparent activation energies, of silanes with silica's OH and of water with Al–CH₃, with zero-point terms added, r²SCAN+rVV10 was off by 0.27 eV on average (31% of their mean size), and too low in 2. On the same structures the error was 0.26 eV (30%) in HSE06-D3(BJ), 0.28 eV (33%) in rev-vdW-DF2, 0.48 eV (56%) in RPBE. Of 5 differences over 0.3 eV between those cases, r²SCAN+rVV10 had the right sign in 3, and was off by 0.45 eV (55%) on average. One reference was measured in supercritical CO₂, and one is our slope through two measured rates. No barrier of a metal precursor, or on a nitride, was checked. As a rough test of energies, one molecule's ligand exchanges in r²SCAN+rVV10 released this share of a whole cycle's measured heat, which includes the film's condensation: 72% for Al₂O₃. These checks, and any counts of repeated searches, are from calculations in our DFT code, another code. On our DFT code's structures for 81 cases, VASP's barriers and energies differed from that code's by a mean 0.016 eV in r²SCAN+rVV10 (1.4% of their mean size), by 0.009 eV or less in HSE06-D3(BJ) and RPBE (under 1%), and by 0.031 eV in rev-vdW-DF2 (3%). In the 38 quickest of 64 cases that were repeated whole, r²SCAN+rVV10's values differed by a median 0.013 eV (1%). But three of those searches ended with another path or site, and had values up to fourfold, or 1.5 eV, apart. RPBE has no dispersion term, so can put a state that dispersion binds, as it does a large adsorbed molecule, far too high. The methods' agreement is therefore also counted without it."}], "members": [{"member": "Si(100)-(2×1), with one H on each dimer atom", "note": "Its own record lists a doubt.", "r²SCAN+rVV10": -0.81, "HSE06-D3(BJ)": -0.88, "rev-vdW-DF2": -0.76, "RPBE": 0.49, "ωB97M-V on a cluster": -0.82}, {"member": "hydroxylated α-Al₂O₃(0001), with 15.3 bridging OH per nm²", "note": "Its own record lists a doubt. Its path starts with one bond already parted, for which no saddle was located.", "r²SCAN+rVV10": -1.56, "HSE06-D3(BJ)": -1.61, "rev-vdW-DF2": -1.3, "RPBE": 0.73}, {"member": "β-Si₃N₄(0001) with 6.0 NH₂ and 6.0 NH per nm²", "note": "Its own record lists a doubt.", "r²SCAN+rVV10": -1.36, "HSE06-D3(BJ)": -1.38, "rev-vdW-DF2": -1.1, "RPBE": 0.56}], "agreement": {"margin": 0.03, "all methods but RPBE and ωB97M-V on a cluster": {"on_each_member's_sign": {"agree": 3, "disagree": 0}, "on_each_pair's_order": {"agree": 3, "disagree": 0}}, "all methods": {"on_each_member's_sign": {"agree": 0, "disagree": 3}, "on_each_pair's_order": {"agree": 0, "disagree": 3}}, "HSE06-D3(BJ) against r²SCAN+rVV10": {"on_each_member's_sign": {"agree": 3, "disagree": 0}, "on_each_pair's_order": {"agree": 3, "disagree": 0}, "mean_difference": -0.0467, "mean_absolute_difference_as_percent_of_the_mean_size": 3.8, "mean_absolute_difference_in_changes_between_members_as_percent_of_their_mean_size": 6.7}, "rev-vdW-DF2 against r²SCAN+rVV10": {"on_each_member's_sign": {"agree": 3, "disagree": 0}, "on_each_pair's_order": {"agree": 3, "disagree": 0}, "mean_difference": 0.19, "mean_absolute_difference_as_percent_of_the_mean_size": 15.3, "mean_absolute_difference_in_changes_between_members_as_percent_of_their_mean_size": 28.0}, "RPBE against r²SCAN+rVV10": {"on_each_member's_sign": {"agree": 0, "disagree": 3}, "on_each_pair's_order": {"agree": 0, "disagree": 3}, "mean_difference": 1.84, "mean_absolute_difference_as_percent_of_the_mean_size": 147.7, "mean_absolute_difference_in_changes_between_members_as_percent_of_their_mean_size": 132.0}}}, {"quantity": "the reaction energy, in eV", "methods_and_checks": [{"for": ["Si(100)-(2×1), with one H on each dimer atom"], "about": "Plane-wave PAW DFT on slabs in VASP 6.6.1, with no zero-point terms. A learned potential proposed the structures, r²SCAN+rVV10 converged them, and any other method is a single point on those. This sort of step hasn't been checked against measurements. Where 17 of our saddles' energies from the gas were set against experiments, mostly for small molecules on silicon and metals, r²SCAN+rVV10 was off by 0.38 eV on average (70% of their mean size), and too low in 16. On the same structures the error was 0.30 eV (55%) in rev-vdW-DF2, 0.28 eV (51%) in RPBE. These checks, and any counts of repeated searches, are from calculations in our DFT code, another code. On our DFT code's structures for 81 cases, VASP's barriers and energies differed from that code's by a mean 0.016 eV in r²SCAN+rVV10 (1.4% of their mean size), by 0.009 eV or less in HSE06-D3(BJ) and RPBE (under 1%), and by 0.031 eV in rev-vdW-DF2 (3%). In the 38 quickest of 64 cases that were repeated whole, r²SCAN+rVV10's values differed by a median 0.013 eV (1%). But three of those searches ended with another path or site, and had values up to fourfold, or 1.5 eV, apart. RPBE has no dispersion term, so can put a state that dispersion binds, as it does a large adsorbed molecule, far too high. The methods' agreement is therefore also counted without it. A value “on a cluster” is a hybrid's on the slab, corrected to the named method on a cluster that is cut from it, and so isn't independent of that hybrid's."}, {"for": ["hydroxylated α-Al₂O₃(0001), with 15.3 bridging OH per nm²", "β-Si₃N₄(0001) with 6.0 NH₂ and 6.0 NH per nm²"], "about": "Plane-wave PAW DFT on slabs in VASP 6.6.1, with no zero-point terms. A learned potential proposed the structures, r²SCAN+rVV10 converged them, and any other method is a single point on those. This sort of step missed our check against measurements. Against 4 measured apparent activation energies, of silanes with silica's OH and of water with Al–CH₃, with zero-point terms added, r²SCAN+rVV10 was off by 0.27 eV on average (31% of their mean size), and too low in 2. On the same structures the error was 0.26 eV (30%) in HSE06-D3(BJ), 0.28 eV (33%) in rev-vdW-DF2, 0.48 eV (56%) in RPBE. Of 5 differences over 0.3 eV between those cases, r²SCAN+rVV10 had the right sign in 3, and was off by 0.45 eV (55%) on average. One reference was measured in supercritical CO₂, and one is our slope through two measured rates. No barrier of a metal precursor, or on a nitride, was checked. As a rough test of energies, one molecule's ligand exchanges in r²SCAN+rVV10 released this share of a whole cycle's measured heat, which includes the film's condensation: 72% for Al₂O₃. These checks, and any counts of repeated searches, are from calculations in our DFT code, another code. On our DFT code's structures for 81 cases, VASP's barriers and energies differed from that code's by a mean 0.016 eV in r²SCAN+rVV10 (1.4% of their mean size), by 0.009 eV or less in HSE06-D3(BJ) and RPBE (under 1%), and by 0.031 eV in rev-vdW-DF2 (3%). In the 38 quickest of 64 cases that were repeated whole, r²SCAN+rVV10's values differed by a median 0.013 eV (1%). But three of those searches ended with another path or site, and had values up to fourfold, or 1.5 eV, apart. RPBE has no dispersion term, so can put a state that dispersion binds, as it does a large adsorbed molecule, far too high. The methods' agreement is therefore also counted without it."}], "members": [{"member": "Si(100)-(2×1), with one H on each dimer atom", "note": "Its own record lists a doubt.", "r²SCAN+rVV10": 0.73, "HSE06-D3(BJ)": 0.33, "rev-vdW-DF2": 0.54, "RPBE": 0.84}, {"member": "hydroxylated α-Al₂O₃(0001), with 15.3 bridging OH per nm²", "note": "Its own record lists a doubt.", "r²SCAN+rVV10": 0.39, "HSE06-D3(BJ)": 0.21, "rev-vdW-DF2": 0.43, "RPBE": 1.15}, {"member": "β-Si₃N₄(0001) with 6.0 NH₂ and 6.0 NH per nm²", "note": "Its own record lists a doubt. In RPBE another of its products lies lower.", "r²SCAN+rVV10": 1.01, "HSE06-D3(BJ)": 0.75, "rev-vdW-DF2": 1.03, "RPBE": 1.91}], "agreement": {"margin": 0.03, "all methods but RPBE": {"on_each_member's_sign": {"agree": 3, "disagree": 0}, "on_each_pair's_order": {"agree": 3, "disagree": 0}}, "all methods": {"on_each_member's_sign": {"agree": 3, "disagree": 0}, "on_each_pair's_order": {"agree": 2, "disagree": 1}}, "HSE06-D3(BJ) against r²SCAN+rVV10": {"on_each_member's_sign": {"agree": 3, "disagree": 0}, "on_each_pair's_order": {"agree": 3, "disagree": 0}, "mean_difference": -0.28, "mean_absolute_difference_as_percent_of_the_mean_size": 39.4, "mean_absolute_difference_in_changes_between_members_as_percent_of_their_mean_size": 35.5}, "rev-vdW-DF2 against r²SCAN+rVV10": {"on_each_member's_sign": {"agree": 3, "disagree": 0}, "on_each_pair's_order": {"agree": 3, "disagree": 0}, "mean_difference": -0.0433, "mean_absolute_difference_as_percent_of_the_mean_size": 11.7, "mean_absolute_difference_in_changes_between_members_as_percent_of_their_mean_size": 37.1}, "RPBE against r²SCAN+rVV10": {"on_each_member's_sign": {"agree": 3, "disagree": 0}, "on_each_pair's_order": {"agree": 2, "disagree": 1}, "mean_difference": 0.59, "mean_absolute_difference_as_percent_of_the_mean_size": 83.1, "mean_absolute_difference_in_changes_between_members_as_percent_of_their_mean_size": 127.4}}}]}